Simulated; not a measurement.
{"formula": "ScNbO4", "space_group": "C2/c", "property": "large polarons", "method": {"name": "r²SCAN, by Fröhlich's model and Feynman's solution of it, from the band masses, the Born charges and the vibrations at Γ", "program": "dft", "known_error": "In our tests on six simple semiconductors and halides, the electrons' coupling lay within 20% of the value that follows from measurements in five (listed by Devreese, arXiv:cond-mat/0004497) and was half of it in CuCl (whose measured phonon we took from memory), and holes, edges of d or f bands and compounds of Pb, Bi or Po weren't tested."}, "notes": ["Masses are in electron masses, at the polar phonons' energy from each band edge, and α is the Fröhlich coupling. The model leaves out short-range forces, which can trap a carrier whatever its α.", "Here k is in the reciprocal vectors of the cell that is given.", "The remaining notes are on the crystal's structure and ground state.", "In a wide-gap oxide of Ti, V, Nb, Ta, Mo or W, the gap in r²SCAN is typically 0 to 15% below the measured edge of absorption, by our tests."], "structure": {"cell": {"a": 6.861, "b": 10.555, "c": 4.954, "beta": 132.81}, "sites": [["Sc", "4e", 0, 0.1283, 0.25], ["Nb", "4e", 0, 0.6125, 0.25], ["O", "8f", 0.1824, 0.2865, 0.6753], ["O", "8f", 0.2463, 0.0332, 0.7766]], "relaxed_in": "r²SCAN", "starting_structure": "a calculated one from the Open Quantum Materials Database"}, "values": {"electron_frohlich_coupling": 3.37, "electron_polaron_binding_meV": 264, "electron_polaron_mass_m_e": null, "hole_frohlich_coupling": null, "hole_polaron_binding_meV": null, "hole_polaron_mass_m_e": null, "mean_longitudinal_polar_phonon_meV": 74}, "ground_state": {"method": "r²SCAN", "program": "dft", "energy_above_hull_meV_per_atom": 29, "magnetic_order": "none"}, "notes_on_the_results": {"notes": ["ε∞ is 5.16 and ε₀ is 28.5, and 1/ε∞ − 1/ε₀, as a mean over directions, is 0.157. The longitudinal polar modes that screen most lie between 37 and 104 meV.", "Electrons, at a point near k = (0.09, 0.01, 0.42): the conductivity mass is 2.3, and α uses ⟨√m⟩² = 2.4. Summed over the polar modes, α is 3.37, and with a mean phonon of 75 meV the length √(ħ/2mω) is 4.6 Å. The polaron is bound by 264 meV, and its mass is 5.3. With the band's anisotropy, the coupling adds to the polaron's mass, to first order, as α = 3.83 would in a round band. By direction and band, the masses run from about 1.4 to 7.1 or more, so one mass stands for them only roughly. So heavy a carrier, with so short a length, may really be a small polaron, which this model doesn't describe. The band is no ellipsoid, and by a rough estimate its warping could change the polaron's mass by a tenth to a fifth. Another valley at the zone-boundary point k = (0, 1, 0), 0.12 eV further from the gap, is left out. By another interpolation of the bands, summed over the whole zone with any other valleys, the conductivity mass is about 2.0 instead, so the polaron's mass counts as no value.", "Holes, at Γ: the conductivity mass is 3.1, and α uses ⟨√m⟩² = 4.5. Summed over the polar modes, α is 4.61, and with a mean phonon of 75 meV the length √(ħ/2mω) is 3.4 Å. The polaron is bound by 370 meV, and its mass is 17. With the band's anisotropy, the coupling adds to the polaron's mass, to first order, as α = 6.68 would in a round band. By direction and band, the masses run from about 0.89 to 31 or more, so one mass stands for them only roughly. The polaron's mass is unsure, since at so strong a coupling it rises steeply with any error in α, and the carrier may trap itself. Many carriers would lie further from the edge than the band was followed, so the conductivity mass and the polaron's mass are rough. None of these numbers for the holes counts as a value, since in r²SCAN another valley at the zone-boundary point k = (0, 1, 0), or a flat stretch of the band, lies within 0.05 eV of their edge, and the model leaves that out.", "Each band within 0.12 eV of an edge is calculated out to 0.4 Å⁻¹ from it, and interpolated smoothly between the calculated directions. The conductivity mass is from the carriers' mean squared speed in those bands, by Boltzmann's weights. Their kT is set to two fifths of the phonons' energy, so that a parabolic band's current would be carried at that energy.", "For the coupling and the range of masses, a band is taken as a parabola in each direction, which understates α and the polaron's mass where it flattens further out. Where it doesn't reach the phonons' energy, the parabola is fitted where it comes nearest to that, and is rough. In the coupling, a split-off band counts by its Boltzmann factor at 300 K, or is left out if it's over 0.04 eV away and flat in some direction. A polaron's mass is the conductivity mass times the factor that Feynman's whole solution gives for the ellipsoid that best fits its band.", "The remaining notes are on the crystal's structure and ground state.", "The crystal lies 29 meV per atom above another structure of this formula, one from the Materials Project in space group P2/c."]}, "run_times": {"this_property": ["r²SCAN DFPT Γ-point phonons, permittivity and Born charges with their ground state (12 atoms, 75 k-points, further k-points of its own for the field's response): 16 s on 16 vCPUs (AMD EPYC).", "r²SCAN single point with band energies (12 atoms, 75 k-points, bands at 393 k-points): 8 s on 16 vCPUs (AMD EPYC).", "r²SCAN single point with band energies, 4 runs (12 atoms, 75 k-points): from 11 s (bands at 5 k-points) to 28 s (bands at 105 k-points) on 4 vCPUs (Intel Xeon), summing to 63 s.", "Together these used 11 vCPU-minutes."]}}